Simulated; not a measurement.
{"formula": "CeVF6", "space_group": "C2/m", "property": "band gap", "method": {"name": "HSE06, without phonons or spin–orbit coupling", "program": "dft", "known_error": "In our tests on 44 magnetic insulators of 3d metals, HSE06 missed the measured gap, mostly an edge of absorption, by 0.7 eV on average, and was usually too wide."}, "notes": ["Excitations within a partly filled d shell can absorb light far below this gap.", "Coordinates of k are in the reciprocal axes of the conventional cell.", "The remaining notes are on the crystal's structure and ground state.", "r²SCAN+U can choose the wrong magnetic order, or give one to a crystal that really has none."], "caution": "The crystal's structure or ground state is in some doubt; see the notes after the results.", "values": {"band_gap_eV": 2.94, "gap_type": "direct", "valence_top_at": "Γ", "conduction_bottom_at": "Γ", "least_direct_gap_eV": 2.94, "sizes_of_the_largest_moments_within_atomic_spheres_μB": {"V": 1.55, "Ce": 0.94}}, "structure": {"cell": {"a": 10.074, "b": 6.018, "c": 5.832, "beta": 124.89}, "sites": [["Ce", "2a", 0, 0, 0], ["V", "2d", 0, 0.5, 0.5], ["F", "4i", 0.2724, 0, 0.3583], ["F", "8j", 0.0424, 0.2717, 0.7691]], "relaxed_in": "r²SCAN+U (U = 1 eV on Ce and 1 eV on V)", "starting_structure": "a calculated one from the Alexandria database"}, "ground_state": {"method": "r²SCAN+U", "program": "dft", "energy_above_hull_meV_per_atom": 74, "band_gap_eV": 0.82, "magnetic_order": "ferromagnetic", "kind_of_order_is_decided_in_this_method": false}, "notes_on_the_results": {"notes": ["Both edges belong to the majority spin.", "The valence bands are as high at the zone-boundary point k = (1, 0, 0), to within 0.01 eV.", "The remaining notes are on the crystal's structure and ground state.", "The magnetic order is undecided, since the runs disagree on how the lowest states rank.", "The magnetic order is in doubt, since the runs that ranked the orders may have filled the orbitals differently."]}, "run_times": {"this_property": ["HSE06 single point with band energies (8 atoms, 48 k-points, bands at 1 k-point, spin-polarised): 5.4 min on 16 vCPUs (AMD EPYC)."]}}